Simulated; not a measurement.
{"subject": "A step of wet etching: the Ge–H bond of Ge(GeH₃)₂(OH)–H, attacked in water by water, with 3 further water molecules", "context": "The cluster is a free molecule that stands for one site of germanium, with no lattice to hold it. The etchant is met in rinses and every aqueous bath. Clusters and etchants are crossed systematically, so this needn't be a workable etch, and one step's rate isn't a film's etch rate.", "cluster_smiles": "[OH][Ge:1]([GeH3])([GeH3])[H:2]", "etchant_smiles": "[OH2:3]", "numbered_atoms": "1 is the centre, 2 leaves it, and 3 or an atom like it attacks. Protons on N, O, S and halogens are free to move, so the names are of the starting forms.", "total_charge": 0, "method": {"search": "A learned potential (OrbMol-v2), with a correction for the solvent that we fitted to DFT, searched at random for the complexes, intermediates and saddles, with protons passing directly or by way of the other molecules. It kept only paths on which the named etchant breaks the named bond, though a water may bind the centre too, and which leave the cluster's other bonds whole. So an attack by another of the molecules, on another bond or on a capping group may be faster. Most of that search ran on a quicker network that we taught to copy the potential, which then refined the lowest. All structures are closed shells, so no path by way of radicals, or of the solid's own electrons and holes, was searched.", "structures_and_vibrations": "B3LYP-D4 in PySCF, in a C-PCM continuum of water with SMD's radii (but at least 2 Å for metals), then converged the lowest candidates, followed each saddle downhill to both its ends by relaxations in short steps, and gave the vibrations, by differences of its forces. Its basis is def2-SVP on H to F, and def2-TZVP on heavier atoms without the main groups' f functions, with diffuse functions on N, chalcogens and halogens. Every structure, vibration and energy here is from DFT or beyond. ", "energies": "Final energies are single points by PySCF, in the def2-TZVPD basis with density fitting, in SMD's continuum of water at 25 °C, with SMD18's radii for Br and I and at least 2 Å for each metal. Elements past Kr have def2's scalar-relativistic core potentials, and there is no other relativity, no spin–orbit coupling and no counterpoise correction. The second continuum is C-PCM, with 1.2 times the van der Waals radii (1.32 Å for H, and at least 2.4 Å for metals) and no surface tensions. The values in a vacuum are on the same structures. There most ions with two or more negative charges don't bind their last electrons, which only the basis holds in. CCSD(T) is a composite estimate of its basis limit in a vacuum, with ωB97M-V's solvation energy added: Hartree–Fock in quadruple zeta, MP2's correlation extrapolated from triple and quadruple zeta (both by PySCF), and Psi4's DLPNO-CCSD(T) less its local MP2 in triple zeta, with its normal cut-offs, but for a tight one on pairs and looser ones on triples. The bases are jun-cc-pV(n+d)Z for H, B to F and Al to Cl, cc-pwCVnZ for the d block, and aug-cc-pwCVnZ less its highest diffuse shell for the heavier p block, with core potentials from Cu on. The d block's outer cores and the heavier p block's d shells are correlated, and other cores are frozen. On 14 small reactions of ours, the local approximation was 0.014 eV (0.6% of their mean size) from canonical CCSD(T) on average, and at most 0.04 eV (3%), and bound every complex a little too weakly.", "charges_and_bond_orders": "Charges, Wiberg's bond orders (both in intrinsic atomic orbitals) and frontier levels are ωB97M-V's in SMD. Atoms are numbered by their lines in that point's own structure, and angles are in degrees.", "free_energies": "A free energy adds to each method's energy the zero-point and thermal terms of a rigid rotor and harmonic oscillator, with Grimme's free-rotor entropy for soft modes, at 1 mol/L. Each state is the lowest arrangement that was found for it, with no symmetry number or entropy of conformers, so values are for one bond. Changes of conformer and of hydrogen bonds, the moves of protons away from an intermediate's centre or within the reactants' and products' complexes, and a metal's uptake of water are all taken to be fast.", "barriers_and_rates": "The barrier is the largest rise in free energy along the path, from the separate reactants, their complex, or any intermediate that is reached before that rise's top. B3LYP-D4, with estimated thermal terms, judges which minima off the path are so reached. But where such a minimum seemed deep enough to raise the barrier, and its way in lay within about 30 kJ/mol of that top, ωB97M-V at 25 °C settles it for all methods. Every method's barrier is along the path that is lowest by ωB97M-V, which needn't be its own lowest. Rates are Eyring's, with no tunnelling or recrossing. The continuum is that of pure water at 25 °C at every temperature, which is a rough stand-in for a hot or concentrated bath, and its own entropy is counted in the energy. Bringing molecules together costs a gas's entropy here, so a barrier from the separate reactants probably grows too fast with temperature, by roughly 15 kJ/mol in 100 K, and these rates give no reliable activation energy."}, "known_errors": "These calculations missed their check against measurements, in every method. On 31 measured rates of molecules in water, ωB97M-V's barriers are 13 kJ/mol (17%) off on average, which is over a hundredfold in rate. It orders 49 of 53 clearly different pairs of molecules' rates rightly, but its differences are about as far off as the measured ones are large. Against 19 etch rates of Si, Ge and their compounds, each taken as one site's barrier, it's 27 kJ/mol (30%) off, and orders only 16 of 21 clear pairs rightly, so it doesn't predict selectivities. Its 22 activation energies are 30 kJ/mol (51%) too low on average. No molecule tested an oxidation, fluoride's attack on Si, or any bond of Si or Ge but Si–O, and nothing tested HfO₂, ZrO₂, a low-k film or any III–V compound but AlN. For bonds of Ge, ωB97M-V rightly makes SiGe slower than Si in TMAH, but with a barrier 40 kJ/mol (46%) too high. That of Ge in H₂O₂ is 57 (83%) too high, which wrongly makes it slower than Si there, though it really etches far faster. In our own tests, three new searches in place of the one, with an earlier and less thorough way of following them up, moved 102 barriers by 4 kJ/mol (6%) on average, 13 of them by over 10, and by at most 26. Converging and vibrating the structures again in a triple-zeta basis on every atom moved 21 smaller cases' barriers by 1.2 kJ/mol (1.4%) on average, and by at most 4. The forces leave out the grid's response. Adding it, on a finer grid, moved 34 structures' free energies by 0.3 kJ/mol on average (0.4% of a typical barrier), and by at most 3.", "separate_reactants": {"about": "The zero of every level is the cluster alone at 1 mol/L, and the etchant together with its waters at 13.8 mol/L, which is pure water's 55.3 shared among such clusters, each in the continuum.", "cluster": {"centre": "Ge2", "centre's_charge": 0.59, "centre's_neighbours": [{"atoms": "Ge2–H6", "group": "H, which leaves", "length_ang": 1.544, "bond_order": 0.95, "charge": -0.09}, {"atoms": "Ge2–O1", "group": "OH", "length_ang": 1.845, "bond_order": 0.73, "charge": -0.89, "hydrogen_bonds_accepted": 0, "angle_from_the_leaving_atom": 101}, {"atoms": "Ge2–Ge3", "group": "GeH₃", "length_ang": 2.444, "bond_order": 0.96, "charge": 0.25, "angle_from_the_leaving_atom": 112}, {"atoms": "Ge2–Ge4", "group": "GeH₃", "length_ang": 2.443, "bond_order": 0.96, "charge": 0.25, "angle_from_the_leaving_atom": 112}], "highest_filled_eV": -9.004, "lowest_empty_eV": 1.026}, "etchant_with_its_waters": {"molecules": "4 H₂O", "highest_filled_eV": -11.552}}, "mechanism": "direct: no adduct of the new group was found to lie on the path", "lowest_path_found": [{"point": "the reactants' complex", "molecules": "Ge₃H₈O + 4 H₂O", "free_energy_at_25_C_kJ_per_mol": {"ωB97M-V": 13.2, "PBE0-D3(BJ)": 9.1, "r²SCAN-D4": 9.5, "LC-ωPBE-D3(BJ)": 11.1, "ωB97M-V in C-PCM": 22.2}, "energy_without_thermal_terms_by_ωB97M-V_kJ_per_mol": -37.2, "centre": "Ge2", "centre's_charge": 0.57, "centre's_neighbours": [{"atoms": "Ge2–H5", "group": "H, which leaves", "length_ang": 1.547, "bond_order": 0.94, "charge": -0.09}, {"atoms": "Ge2–O1", "group": "OH", "length_ang": 1.842, "bond_order": 0.73, "charge": -0.85, "hydrogen_bonds_accepted": 1, "angle_from_the_leaving_atom": 103}, {"atoms": "Ge2–Ge3", "group": "GeH₃", "length_ang": 2.446, "bond_order": 0.96, "charge": 0.24, "angle_from_the_leaving_atom": 110}, {"atoms": "Ge2–Ge4", "group": "GeH₃", "length_ang": 2.443, "bond_order": 0.97, "charge": 0.26, "angle_from_the_leaving_atom": 112}]}, {"point": "saddle 1", "what": "Between the two ends of its descents, Ge2–O8 forms, Ge2–H5 breaks, H19 moves from O7 to O9, H20 moves from O8 to O7 and H23 moves from O9 to H5.", "unstable_mode_per_cm": "620i", "that_mode_mostly_changes": ["H5–H23", "O9–H23", "Ge2–H5"], "free_energy_at_25_C_kJ_per_mol": {"ωB97M-V": 160.9, "PBE0-D3(BJ)": 147.9, "r²SCAN-D4": 134.7, "LC-ωPBE-D3(BJ)": 160.7, "ωB97M-V in C-PCM": 175.6}, "energy_without_thermal_terms_by_ωB97M-V_kJ_per_mol": 125.1, "centre": "Ge2", "centre's_charge": 0.75, "centre's_neighbours": [{"atoms": "Ge2–H5", "group": "H, which leaves", "length_ang": 1.8, "bond_order": 0.48, "charge": -0.28}, {"atoms": "Ge2–O1", "group": "OH", "length_ang": 1.986, "bond_order": 0.49, "charge": -0.9, "hydrogen_bonds_accepted": 1, "angle_from_the_leaving_atom": 172}, {"atoms": "Ge2–Ge3", "group": "GeH₃", "length_ang": 2.447, "bond_order": 0.93, "charge": 0.26, "angle_from_the_leaving_atom": 87}, {"atoms": "Ge2–Ge4", "group": "GeH₃", "length_ang": 2.447, "bond_order": 0.93, "charge": 0.23, "angle_from_the_leaving_atom": 91}, {"atoms": "Ge2–O8", "group": "OH", "length_ang": 1.877, "bond_order": 0.65, "charge": -0.84, "hydrogen_bonds_accepted": 1, "angle_from_the_leaving_atom": 83}], "other_changing_bonds": [{"atoms": "H5–H23", "length_ang": 1.148, "bond_order": 0.26}, {"atoms": "O7–H19", "length_ang": 1.472, "bond_order": 0.22}, {"atoms": "O9–H19", "length_ang": 1.052, "bond_order": 0.61}, {"atoms": "O9–H23", "length_ang": 1.112, "bond_order": 0.54}]}, {"point": "the products' complex", "molecules": "Ge₃H₈O₂ + H₂ + 3 H₂O", "free_energy_at_25_C_kJ_per_mol": {"ωB97M-V": -4.1, "PBE0-D3(BJ)": 1.0, "r²SCAN-D4": -7.1, "LC-ωPBE-D3(BJ)": -2.1, "ωB97M-V in C-PCM": 3.8}, "energy_without_thermal_terms_by_ωB97M-V_kJ_per_mol": -25.3, "centre": "Ge2", "centre's_charge": 0.9, "centre's_neighbours": [{"atoms": "Ge2–H5", "group": "H₂, which leaves", "length_ang": 4.264, "bond_order": 0, "charge": 0.01}, {"atoms": "Ge2–O1", "group": "OH", "length_ang": 1.844, "bond_order": 0.71, "charge": -0.84, "hydrogen_bonds_accepted": 1}, {"atoms": "Ge2–Ge3", "group": "GeH₃", "length_ang": 2.444, "bond_order": 0.94, "charge": 0.27}, {"atoms": "Ge2–Ge4", "group": "GeH₃", "length_ang": 2.443, "bond_order": 0.94, "charge": 0.28}, {"atoms": "Ge2–O8", "group": "OH", "length_ang": 1.825, "bond_order": 0.75, "charge": -0.86, "hydrogen_bonds_accepted": 1}], "imaginary_modes_counted_as_real_per_cm": ["27i"]}], "barrier": {"at_25_C_kJ_per_mol": {"ωB97M-V": 160.9, "PBE0-D3(BJ)": 147.9, "r²SCAN-D4": 134.7, "LC-ωPBE-D3(BJ)": 160.7, "ωB97M-V in C-PCM": 175.6}, "range_over_the_methods_kJ_per_mol": 40.9, "that_range_as_percent_of_ωB97M-V's_barrier": 25, "by_ωB97M-V_it_runs": "from the separate reactants to saddle 1", "its_parts_by_ωB97M-V_kJ_per_mol": {"energy_in_a_vacuum": 163.9, "the_continuum": -38.8, "zero_point_energy": -9.8, "thermal_enthalpy": -0.9, "minus_T_times_entropy": 46.5}, "the_same_rise_by_the_structures'_B3LYP-D4_kJ_per_mol": 161.6}, "rates": [{"celsius": 25, "barrier_by_ωB97M-V_kJ_per_mol": 160.9, "log10_of_the_rate_per_second_in_pure_water": {"ωB97M-V": -15.4, "PBE0-D3(BJ)": -13.1, "r²SCAN-D4": -10.8, "LC-ωPBE-D3(BJ)": -15.4, "ωB97M-V in C-PCM": -18.0}}, {"celsius": 80, "barrier_by_ωB97M-V_kJ_per_mol": 170.3, "log10_of_the_rate_per_second_in_pure_water": {"ωB97M-V": -12.3, "PBE0-D3(BJ)": -10.4, "r²SCAN-D4": -8.4, "LC-ωPBE-D3(BJ)": -12.3, "ωB97M-V in C-PCM": -14.5}}, {"celsius": 160, "barrier_by_ωB97M-V_kJ_per_mol": 184.2, "log10_of_the_rate_per_second_in_pure_water": {"ωB97M-V": -9.3, "PBE0-D3(BJ)": -7.7, "r²SCAN-D4": -6.1, "LC-ωPBE-D3(BJ)": -9.2, "ωB97M-V in C-PCM": -11.0}}], "another_path": {"mechanism": "associative: the centre takes a new group, and the bond breaks afterwards", "points": ["the reactants' complex", {"point": "saddle 2", "what": "Between the two ends of its descents, Ge2–O6 forms, H18 moves from O6 to O8 and H22 moves from O8 to O9.", "unstable_mode_per_cm": "311i", "that_mode_mostly_changes": ["O8–H22", "O6–H18", "O9–H22", "O8–H18"], "free_energy_at_25_C_kJ_per_mol": {"ωB97M-V": 135.2, "PBE0-D3(BJ)": 123.2, "r²SCAN-D4": 112.8, "LC-ωPBE-D3(BJ)": 135.7, "ωB97M-V in C-PCM": 135.3}, "energy_without_thermal_terms_by_ωB97M-V_kJ_per_mol": 97.5, "centre": "Ge2", "centre's_charge": 0.69, "centre's_neighbours": [{"atoms": "Ge2–H5", "group": "H, which leaves", "length_ang": 1.55, "bond_order": 0.9, "charge": -0.11}, {"atoms": "Ge2–O1", "group": "OH", "length_ang": 1.888, "bond_order": 0.63, "charge": -0.81, "hydrogen_bonds_accepted": 1, "angle_from_the_leaving_atom": 117}, {"atoms": "Ge2–Ge3", "group": "GeH₃", "length_ang": 2.448, "bond_order": 0.94, "charge": 0.23, "angle_from_the_leaving_atom": 122}, {"atoms": "Ge2–Ge4", "group": "GeH₃", "length_ang": 2.544, "bond_order": 0.83, "charge": 0.09, "angle_from_the_leaving_atom": 97}, {"atoms": "Ge2–O6", "group": "OH", "length_ang": 2.181, "bond_order": 0.31, "charge": -0.9, "hydrogen_bonds_accepted": 1, "angle_from_the_leaving_atom": 83}], "other_changing_bonds": [{"atoms": "O6–H18", "length_ang": 1.387, "bond_order": 0.3}, {"atoms": "O8–H18", "length_ang": 1.088, "bond_order": 0.56}, {"atoms": "O8–H22", "length_ang": 1.365, "bond_order": 0.3}, {"atoms": "O9–H22", "length_ang": 1.095, "bond_order": 0.54}]}, {"point": "intermediate 1", "what": "an adduct", "molecules": "Ge₃H₉O₂⁻ + H₃O⁺ + 2 H₂O", "free_energy_at_25_C_kJ_per_mol": {"ωB97M-V": 113.4, "PBE0-D3(BJ)": 105.0, "r²SCAN-D4": 94.1, "LC-ωPBE-D3(BJ)": 110.5, "ωB97M-V in C-PCM": 118.2}, "energy_without_thermal_terms_by_ωB97M-V_kJ_per_mol": 67.8, "centre": "Ge2", "centre's_charge": 0.58, "centre's_neighbours": [{"atoms": "Ge2–H5", "group": "H, which leaves", "length_ang": 1.539, "bond_order": 0.92, "charge": -0.11}, {"atoms": "Ge2–O1", "group": "OH", "length_ang": 2.077, "bond_order": 0.41, "charge": -0.91, "hydrogen_bonds_accepted": 1, "angle_from_the_leaving_atom": 84}, {"atoms": "Ge2–Ge3", "group": "GeH₃", "length_ang": 2.436, "bond_order": 0.96, "charge": 0.26, "angle_from_the_leaving_atom": 119}, {"atoms": "Ge2–Ge4", "group": "GeH₃", "length_ang": 2.446, "bond_order": 0.95, "charge": 0.23, "angle_from_the_leaving_atom": 124}, {"atoms": "Ge2–O8", "group": "OH", "length_ang": 2.072, "bond_order": 0.42, "charge": -0.91, "hydrogen_bonds_accepted": 1, "angle_from_the_leaving_atom": 84}], "imaginary_modes_counted_as_real_per_cm": ["77i"]}, {"point": "saddle 3", "what": "Between the two ends of its descents, Ge2–H5 breaks and H19 moves from O7 to H5.", "unstable_mode_per_cm": "551i", "that_mode_mostly_changes": ["H5–H19", "Ge2–H5"], "free_energy_at_25_C_kJ_per_mol": {"ωB97M-V": 165.8, "PBE0-D3(BJ)": 152.7, "r²SCAN-D4": 139.7, "LC-ωPBE-D3(BJ)": 169.1, "ωB97M-V in C-PCM": 171.8}, "energy_without_thermal_terms_by_ωB97M-V_kJ_per_mol": 121.9, "centre": "Ge2", "centre's_charge": 0.76, "centre's_neighbours": [{"atoms": "Ge2–H5", "group": "H, which leaves", "length_ang": 1.822, "bond_order": 0.48, "charge": -0.31}, {"atoms": "Ge2–O1", "group": "OH", "length_ang": 1.957, "bond_order": 0.53, "charge": -0.96, "hydrogen_bonds_accepted": 0, "angle_from_the_leaving_atom": 173}, {"atoms": "Ge2–Ge3", "group": "GeH₃", "length_ang": 2.446, "bond_order": 0.93, "charge": 0.24, "angle_from_the_leaving_atom": 87}, {"atoms": "Ge2–Ge4", "group": "GeH₃", "length_ang": 2.442, "bond_order": 0.93, "charge": 0.25, "angle_from_the_leaving_atom": 86}, {"atoms": "Ge2–O8", "group": "OH", "length_ang": 1.889, "bond_order": 0.62, "charge": -0.81, "hydrogen_bonds_accepted": 2, "angle_from_the_leaving_atom": 85}], "other_changing_bonds": [{"atoms": "H5–H19", "length_ang": 1.19, "bond_order": 0.24}, {"atoms": "O7–H19", "length_ang": 1.089, "bond_order": 0.57}]}, "the products' complex"], "barrier_at_25_C_kJ_per_mol": {"ωB97M-V": 165.8, "PBE0-D3(BJ)": 152.7, "r²SCAN-D4": 139.7, "LC-ωPBE-D3(BJ)": 169.1, "ωB97M-V in C-PCM": 171.8}}, "net_reaction": {"about": "That bond's reaction with the neutral reagent, between separate molecules in the continuum with no explicit water, each at 1 mol/L but for water, which is pure. Against eight measured equilibria, ωB97M-V's net reactions are 28 kJ/mol (109%) too favourable for the four in which HF replaces a borate's OH, and 6 (47%) off on average for the rest.", "smiles": "O + [OH][GeH]([GeH3])[GeH3] >> [H][H] + [OH][Ge]([OH])([GeH3])[GeH3]", "free_energy_at_25_C_kJ_per_mol": {"ωB97M-V": -18.6, "PBE0-D3(BJ)": -11.7, "r²SCAN-D4": -23.2, "LC-ωPBE-D3(BJ)": -14.1, "CCSD(T)": -15.0, "ωB97M-V in C-PCM": -20.7}, "energy_without_thermal_terms_by_ωB97M-V_kJ_per_mol": -5.8}, "other_saddles_or_held_points": {"about": "These are the structures' own B3LYP-D4 energies, with no thermal terms, above the reactants' complex. None is on the paths above.", "list": [{"between": ["an adduct", "a side reaction's product"], "is_a_saddle": true, "energy_kJ_per_mol": 89.8, "changing_bonds_ang": ["O–Ge 2.33", "O–H 1.12", "O–H 1.45", "O–H 1.34", "O–H 1.06"]}, {"between": ["the reactants' complex", "an adduct"], "is_a_saddle": true, "energy_kJ_per_mol": 90.0, "changing_bonds_ang": ["O–H 1.06", "Ge–O 2.32", "O–H 1.34", "O–H 1.12", "O–H 1.45"]}, {"between": ["the reactants' complex", "an intermediate with the bond broken and nothing in its place"], "is_a_saddle": true, "energy_kJ_per_mol": 168.1, "changing_bonds_ang": ["Ge–H 1.93", "H–H 0.86", "O–H 1.60"]}]}, "starts_in_the_search": 9204, "series": ["Ge–H, with OH or GeH₃ on the centre, in which what changes is the number of GeH₃ groups on the centre", "M(OH)–H with two M′H₃ groups, in which what changes is the elements M and M′", "Ge(GeH₃)₂(OH)–H with each etchant"], "structures_ang": {"the separate cluster": ["O 2.057 -0.289 0.924", "Ge 0.764 0.193 -0.300", "Ge -0.419 -1.825 -1.007", "Ge -0.672 1.883 0.724", "H 1.656 -0.690 1.712", "H 1.636 0.779 -1.431", "H -1.472 -1.474 -2.078", "H 0.562 -2.861 -1.594", "H -1.140 -2.458 0.201", "H -1.389 1.284 1.951", "H 0.155 3.101 1.184", "H -1.737 2.357 -0.285"], "the reactants' complex": ["O -1.381 1.181 0.352", "Ge -1.459 -0.554 0.964", "Ge 0.681 -1.161 1.980", "Ge -2.089 -2.002 -0.901", "H -2.566 -0.482 2.041", "O 2.717 1.358 -0.085", "O 0.698 2.663 1.204", "O 1.404 -0.275 -1.845", "O -0.848 1.176 -2.337", "H 1.894 0.289 -1.192", "H 1.710 -1.553 0.902", "H 1.258 -0.005 2.821", "H 0.465 -2.379 2.904", "H -0.858 -2.313 -1.773", "H -2.650 -3.332 -0.357", "H -3.163 -1.329 -1.779", "H 2.012 1.835 0.424", "H 3.168 0.807 0.573", "H 0.774 2.549 2.163", "H -0.096 2.120 0.942", "H 1.080 -1.027 -1.324", "H -1.483 0.611 -2.802", "H -1.238 1.201 -0.629", "H -0.030 0.622 -2.244"], "saddle 1": ["O 1.498 -0.898 1.552", "Ge 0.528 -0.735 -0.174", "Ge 1.524 -2.686 -1.263", "Ge 1.266 1.580 -0.455", "H -0.556 -0.597 -1.604", "O 0.520 0.997 3.200", "O -2.707 1.081 0.516", "O -1.084 -0.992 0.753", "O -2.104 1.016 -1.918", "H 1.440 -1.796 1.912", "H 2.776 -3.221 -0.533", "H 1.920 -2.306 -2.707", "H 0.484 -3.826 -1.344", "H 2.627 1.867 0.214", "H 0.219 2.533 0.163", "H 1.374 1.912 -1.960", "H 0.048 1.581 2.588", "H 0.887 0.278 2.615", "H -2.410 1.163 -0.923", "H -2.099 0.306 0.718", "H -2.319 1.843 0.976", "H -0.866 -1.145 1.687", "H -1.332 0.223 -1.811", "H -1.634 1.822 -2.203"], "the products' complex": ["O 0.979 0.419 -1.036", "Ge 0.456 0.195 0.718", "Ge 1.856 -1.654 1.486", "Ge 0.375 2.367 1.833", "H -0.203 2.974 -2.450", "O -2.971 1.662 -0.178", "O 0.497 -1.850 -2.474", "O -1.285 -0.346 0.624", "O -1.314 -2.785 -0.642", "H 0.571 1.202 -1.440", "H 3.268 -1.132 1.809", "H 1.231 -2.261 2.755", "H 1.941 -2.725 0.384", "H 1.796 2.953 1.898", "H -0.542 3.316 1.040", "H -0.175 2.183 3.259", "H -0.796 2.710 -2.051", "H -2.472 2.452 0.079", "H 0.721 -1.009 -2.001", "H 1.328 -2.349 -2.506", "H -2.384 0.913 0.089", "H -1.359 -1.241 0.205", "H -0.633 -2.547 -1.322", "H -0.884 -3.448 -0.080"], "saddle 2": ["O 1.030 0.795 -0.095", "Ge 0.868 -0.689 -1.250", "Ge -1.372 -1.637 -1.526", "Ge 1.000 0.720 -3.364", "H 2.146 -1.529 -1.499", "O 0.912 -1.664 0.700", "O 0.097 2.420 3.739", "O -1.037 -1.261 2.162", "O -0.827 1.122 1.627", "H 1.117 1.611 -0.612", "H -1.495 -3.069 -0.961", "H -2.385 -0.742 -0.780", "H -1.783 -1.666 -3.017", "H -0.215 1.659 -3.627", "H 1.062 -0.196 -4.623", "H 2.244 1.650 -3.495", "H 1.027 -2.607 0.514", "H -0.201 -1.518 1.515", "H 0.985 2.123 3.996", "H 0.193 3.373 3.579", "H -1.829 -1.641 1.750", "H -1.005 0.082 1.922", "H -0.458 1.620 2.419", "H -0.073 1.044 0.928"], "intermediate 1": ["O 0.993 -1.602 1.232", "Ge 0.400 -0.749 -0.566", "Ge 1.888 -2.124 -1.919", "Ge 1.257 1.432 0.134", "H -0.987 -1.299 -0.187", "O -2.486 1.158 -0.894", "O -2.087 1.211 1.556", "O -0.594 0.046 -2.202", "O -0.950 -0.720 2.649", "H 1.886 -1.335 1.499", "H 3.191 -2.462 -1.158", "H 2.282 -1.401 -3.227", "H 1.225 -3.464 -2.317", "H 0.796 1.828 1.555", "H 0.844 2.570 -0.829", "H 2.804 1.391 0.166", "H -2.616 2.070 -1.197", "H -1.530 1.988 1.734", "H -2.218 1.156 0.488", "H -1.580 0.369 1.980", "H -0.039 0.668 -2.694", "H -1.721 0.765 -1.472", "H -0.643 -0.431 3.522", "H -0.117 -1.067 2.147"], "saddle 3": ["O 0.787 -2.333 -1.421", "Ge 0.739 -0.540 -0.638", "Ge 0.424 0.750 -2.693", "Ge 2.812 -0.854 0.614", "H 0.578 1.042 0.251", "O -2.799 0.837 -0.145", "O -1.109 1.886 1.518", "O -0.862 -1.007 0.249", "O -1.088 -0.338 2.849", "H 0.112 -2.429 -2.111", "H 1.421 1.930 -2.712", "H 0.608 -0.068 -3.992", "H -1.003 1.345 -2.698", "H 3.644 -2.087 0.195", "H 3.687 0.408 0.452", "H 2.468 -0.990 2.115", "H -1.879 1.648 0.893", "H -2.704 1.209 -1.037", "H -0.262 1.561 0.915", "H -1.131 1.140 2.212", "H -0.264 -0.501 3.336", "H -1.053 -1.931 0.021", "H -2.173 0.064 -0.123", "H -0.951 -0.743 1.950"]}, "run_times": ["search by a learned potential (OrbMol-v2) plus a model of solvation (24 atoms): 624 s on 32 vCPUs (Intel Xeon).", "convergence of saddles, with the descents to their ends, by B3LYP-D4 in C-PCM water, in PySCF, 10 runs (24 atoms): 77 to 1,311 s each on 8 vCPUs (AMD EPYC, Intel Xeon).", "relaxation of the lowest candidates by B3LYP-D4 in C-PCM water, in PySCF, 4 runs (24 atoms): 181 to 568 s each on 8 vCPUs (AMD EPYC, Intel Xeon).", "vibrations by B3LYP-D4 in C-PCM water, in PySCF, 8 runs (12 to 24 atoms): 180 to 1,208 s each on 16 vCPUs (AMD EPYC, Intel Xeon).", "search by a learned potential (OrbMol-v2) plus a model of solvation, 3 runs (12 to 13 atoms): 18 to 287 s each on 16 vCPUs (AMD EPYC, Intel Xeon).", "relaxation of the lowest candidates by B3LYP-D4 in C-PCM water, in PySCF, 5 runs (2 to 13 atoms): 12 to 264 s each on 4 vCPUs (AMD EPYC).", "vibrations by B3LYP-D4 in C-PCM water, in PySCF, 3 runs (2 to 12 atoms): 4 to 235 s each on 4 vCPUs (AMD EPYC, Intel Xeon).", "search by a learned potential (OrbMol-v2) plus a model of solvation, 2 runs (2 to 3 atoms): 10 to 13 s each on 4 vCPUs (AMD EPYC).", "def2-TZVPD single points in PySCF, in four functionals in SMD water, and in ωB97M-V also in C-PCM and a vacuum, 11 runs (2 to 24 atoms): 5 to 909 s each on 4 vCPUs (AMD EPYC)."]}